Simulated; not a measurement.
{"formula": "Tm2Pd2In", "space_group": "P4/mbm", "property": "vacancy", "of": {"defect": "Pd vacancy", "charge": 0}, "method": {"name": "r²SCAN supercell, relaxed in a fixed cell", "program": "our DFT code", "known_error": "In 25 pure metals the vacancy's energy was 0.3 eV from the measured one on average and up to 1.1 eV off; no alloy or metallic compound was checked, and of magnetic compounds only two oxides, whose O vacancies were 0.3 and 0.9 eV too high."}, "notes": ["It is in a supercell of 60 atoms that repeats every 10.8 Å.", "The 4f electrons of Tm are held in the core, so their moments are left out, and their number can't change beside a vacancy.", "In the compound the chemical potential of Pd is at most its element's, and wherever it is lower, the vacancy costs less by as much.", "The remaining notes are on the crystal's structure and ground state.", "Tm is calculated as trivalent, with its 4f electrons held in the core, so their moment and levels are left out. Its PAW file is pslibrary's, regenerated with an added f projector that was set by agreement with VASP."], "caution": "The crystal's structure or ground state is in some doubt; see the notes after the results.", "structure": {"cell": {"a": 7.638, "c": 3.597}, "sites": [["Tm", "4g", 0.1727, 0.6727, 0], ["Pd", "4h", 0.3715, 0.8715, 0.5], ["In", "2b", 0, 0, 0.5]], "relaxed_in": "r²SCAN", "starting_structure": "a calculated one from the Materials Project"}, "values": {"formation_energy_with_its_atom_put_in_its_element_eV": 1.79, "the_same_with_no_atom_moved_eV": 1.86, "element_as": "fcc Pd (space group Fm-3m, ferromagnetic in r²SCAN, unlike the real metal; the moments lower that metal by about 10 meV per Pd atom)", "change_of_net_moment_without_4f_moments_muB": 0.0}, "ground_state": {"method": "r²SCAN", "program": "our DFT code", "energy_above_hull_meV_per_atom": 0, "magnetic_order_without_4f_moments": "none"}, "notes_on_the_results": {"notes": ["Relaxing moves the nearest atoms: 1 Pd by 0.15 Å inwards; 6 Tm by 0.01 Å inwards on average; 2 In by 0.03 Å outwards.", "A learned potential (PET-OMat) gave DFT its first guess, and found no other low minimum by pushing the atoms around this vacancy.", "The remaining notes are on the crystal's structure and ground state.", "Learned potentials relaxed some other structures of this formula and put them higher, and DFT didn't calculate them, so one may still be lower."]}, "run_times": {"this_property": ["The learned potential PET-OMat, relaxations of a supercell with a vacancy (59 atoms, 1 defect position): 26 s on 16 vCPUs (Intel Xeon).", "Our DFT code, r²SCAN relaxation in a fixed cell, 2 runs (16 k-points): 43 s (60 atoms, 3 steps) and 44 s (59 atoms, 4 steps) on 16 vCPUs (AMD EPYC).", "Our DFT code, r²SCAN single point, 4 runs (59 atoms): from 34 s (16 k-points) to 3.4 min (147 k-points) on 16 vCPUs (AMD EPYC), summing to 6.1 min.", "Our DFT code, r²SCAN single point, 2 runs (10 atoms): 11 s (96 k-points) and 33 s (882 k-points) on 4 vCPUs (AMD EPYC).", "Together these used 2.2 vCPU-hours.", "Its runs, timed or not, include those on the perfect crystal, but not any shared ones behind its element's energy."]}}